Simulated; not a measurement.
{"property": "binding of a point defect to a dislocation", "host": "ZnS", "host_structure": "zinc-blende", "dislocation": "30° Shockley partial", "burgers_vector": "1/6⟨112⟩, 2.20 Å long", "line": "⟨110⟩", "glide_plane": "{111}", "core": "S core", "form": "glide set, unreconstructed", "defect": "Se in place of S", "series": ["Substitutes for S, and its vacancy, at the 30° Shockley partial (S core) in ZnS, by defect", "Se in place of S at the dislocations of ZnS, by dislocation"], "definition": "The defect's energy in the perfect crystal less that at its best place found at the core, each over the same cell without it, so that a positive value means attraction. The defect is defined by the atoms added and removed, and may take any shape. The main value has the Fermi level at the middle of each method's own gap, and on each side the charge that HSE06 makes stable there, among those found. The cores' own bands keep their filling.", "cell": "A periodic cell of 576 atoms, 15.2 Å long along the line, has two straight dislocations of opposite sign, joined by a ribbon of intrinsic stacking fault. Each lies 18 Å from the nearest other, and the cell was strained to cancel its mean stress, except along the line. The two cores are chemically unlike, and can carry opposite charges, which shifts each one's electrostatic potential. One dislocation takes the defect.", "method": "Plane-wave PAW DFT in our DFT code, at 0 K, with no vibrations or spin–orbit coupling. Every run has a cutoff of 330 eV (the middle of its fade, and below the program's default for many elements) and Gaussian smearing of 0.01 eV. r²SCAN relaxed the structures, at its own lattice. The values in HSE06 and a dielectric-dependent r²SCAN hybrid (18.4% exact exchange, which is 1/ε∞ in r²SCAN) are single points on those. Each supercell's energy follows our DFT code's search for lower electronic states, magnetic ones included. The reference is a perfect supercell of 576 atoms with the same length along the line. Forces are under 0.02 eV/Å, at the k-point (¼, ¼, ¼). Charged cells have Kumagai and Oba's correction, with r²SCAN's static permittivity (a mean of 8.5), and the two cells are aligned by the potential at the atoms farthest from the cores. A charge counts only where our own test finds its carriers bound to the defect, and not spread through the cell or along a core. A carrier that only a hybrid's own relaxation would trap is missed.", "search": "At the core the learned potential PET-MAD made 55 relaxations, from unlike sites and from random leaps. At each charge of the main search another learned potential relaxed 34 starts. DFT relaxed 20 structures: the lowest of those and some sites picked for their strain or bonding, and at other charges its own lowest and some with a bond opened. The perfect crystal was searched likewise, with 3 in DFT.", "known_errors": "This kind of calculation missed its small check against measurements. In Si, r²SCAN binds neutral O 44% and neutral B 90% more strongly than measured, and neutral Au 53% more weakly, though measurements average over sites. A weaker check of sites, mostly against images of nitride alloys, passed with 9 of 10: in eight cases in GaN, AlN and diamond (four from one experiment) r²SCAN puts the solute on the observed side of the core, as its size alone would, and in GaN it picks the dislocation that gathers more Al, but not the one that gathers more Mg. Binding energies in other hosts, and the charge levels, are unchecked. In 15 repeats, a cell with 1.8 times the atoms changed r²SCAN's binding by 0.025 eV (3%) on average, and by up to 0.08 eV (20%) for a charged dopant in GaAs. In 5, a longer line changed it by 0.016 eV (1%) on average. In 29 random cases, two searches from different seeds, one twice as wide and neither with exchanges of atoms, gave main values within 0.05 eV in 25. For a vacancy and an interstitial in SiC they differed by 0.6 and 0.7 eV (19 and 66%). In 6 cases the energy at some charge differed by over 0.1 eV, so the other charges and the levels are less sure. On 67 bindings in 14 semiconductors, r²SCAN in VASP differed by 0.024 eV (2%) on average, and at most by 0.18 eV (43%), for Cu in InP. That leaves out five in which VASP ended in another spin state, and those in which it gave no value. In 58 tests of r²SCAN, PBEsol and RPBE on small cells, these settings gave forces within 0.5% of those at 600 eV with the default cores.", "doubts": ["Some of these results are doubtful; see the notes after them."], "charge": {"at_the_core": 0, "in_the_perfect_crystal": 0}, "binding_energy_eV": {"r²SCAN": 0.09, "HSE06": 0.08, "dielectric-dependent r²SCAN hybrid": 0.09}, "by_charge": {"+3": {"r²SCAN at the core": "1 S + 3 Zn at 2.27–2.65 Å, 1.0 μB, but not stable while the clean core is neutral, so the core itself may hold these carriers", "r²SCAN in the perfect crystal": "not calculated"}, "+2": {"r²SCAN at the core": "1 S + 3 Zn at 2.30–2.65 Å, 0.0 μB", "r²SCAN in the perfect crystal": "leaves holes in a band"}, "+1": {"r²SCAN at the core": "3 Zn at 2.39–2.41 Å, 1.0 μB", "r²SCAN in the perfect crystal": "not calculated"}, "0": {"r²SCAN at the core": "4 Zn at 2.42–2.48 Å, 0.0 μB", "r²SCAN in the perfect crystal": "4 Zn at 2.42 Å, 0.0 μB", "binding_eV": {"r²SCAN": 0.09, "HSE06": 0.08}}, "−2": {"r²SCAN at the core": "changes the other dislocation's bonds, probably by passing carriers to it", "r²SCAN in the perfect crystal": "leaves electrons in a band"}}, "charge_levels": {"about": "Transitions between the charges that count, in eV above the perfect crystal's valence edge, so with no shallow, hydrogen-like ones. HSE06 has only the charges that r²SCAN makes stable, or nearly so, in or near its gap, at the core or in the crystal. The core's are given only within the window in which the clean core stays neutral, as judged by the clean array's bands and by opening or forming a bond to trap two carriers, with like trials of one.", "r²SCAN": {"crystal's_gap": 2.71, "in_the_perfect_crystal": "none found", "window": [0.99, 2.47], "at_the_core": "none found", "binding_eV_with_the_Fermi_level_at_the_window's_ends": [0.09, 0.09]}, "HSE06": {"crystal's_gap": 3.38, "in_the_perfect_crystal": "none found", "window": [1.42, 3.14], "at_the_core": {"+2/0": 1.5}, "binding_eV_with_the_Fermi_level_at_the_window's_ends": [0.08]}}, "by_place": {"about": "r²SCAN's binding at each unlike place that it relaxed, with the charge 0 there and in the perfect crystal.", "columns": ["x from the core's middle (Å)", "y", "the clean site's volume (% over the crystal's)", "nearest atoms", "binding (eV)"], "rows": [[-1.3, 3.0, 4.0, "4 Zn at 2.42–2.48 Å", 0.09], [2.2, 3.0, 2.2, "4 Zn at 2.41–2.48 Å", 0.07], [-9.4, -9.4, 0.1, "4 Zn at 2.42–2.43 Å", 0.0, "between the dislocations"], [0.5, -0.1, 10.1, "4 Zn at 2.37–2.60 Å", -0.02], [-2.7, -0.1, -2.0, "3 Zn at 2.34–2.38 Å", -0.04], [1.5, -3.3, -2.3, "4 Zn at 2.38–2.47 Å", -0.04], [0.3, -0.2, 10.1, "3 Zn at 2.34–2.36 Å", -0.07]]}, "structures_in_r²SCAN": {"about": "Of the main states. Atoms are given in Å from the guest, with z along the line, and at the core y normal to {111}. The crystal's nearest neighbours are 2.33 Å apart. A Löwdin charge depends on its basis, and suits only a comparison of the two places.", "clean_core": {"period_ang": 3.81, "in_7.62_ang_of_line": {"rings_of_3_4_5_or_7_atoms": {}, "atoms_without_their_four_usual_neighbours": {"S bonded to 3 Zn": 2}}, "shortest_and_longest_bonds_ang": {"Zn–S": [2.24, 2.51]}, "least_and_greatest_bond_angle_deg": [86, 135]}, "at_the_core": {"ang_from_the_core's_middle": 3.2, "side": "away from the extra half-plane (stretched)", "clean_site's_Voronoi_volume_percent_over_the_crystal's": 4.0, "clean_site's_neighbours": {"Zn": 4}, "nearest_atoms": "4 Zn at 2.42–2.48 Å", "ang_off_its_site": 0.01, "host_atoms_that_moved_over_0.3_bonds": 0, "Lowdin_charge_e": -1.07, "moment_added_to_the_cell_muB": 0.0, "atoms": ["Se 0.00 0.00 0.00", "Zn -1.17 0.80 1.96", "Zn -1.17 0.80 -1.99", "Zn 2.33 0.74 0.26", "Zn -0.22 -2.45 -0.27", "S -1.51 -3.08 1.54", "S 3.45 0.00 -1.63", "S -0.01 0.01 3.83", "S -0.01 0.01 -3.84", "S 2.24 3.12 0.20", "S -1.12 3.16 -1.88", "S 1.60 -3.24 -1.36", "S -3.43 0.08 1.79", "S -1.12 3.16 1.96", "S -3.43 0.08 -2.04", "S 3.45 0.01 2.21", "S -1.51 -3.07 -2.30"]}, "in_the_perfect_crystal": {"nearest_atoms": "4 Zn at 2.42 Å", "ang_off_its_site": 0.0, "host_atoms_that_moved_over_0.3_bonds": 0, "Lowdin_charge_e": -1.08, "moment_added_to_the_cell_muB": 0.0, "relaxation_volume_from_the_cell's_pressure_ang3": 5.9, "atoms": ["Se 0.00 0.00 0.00", "Zn -1.14 0.81 -1.98", "Zn -1.14 0.81 1.98", "Zn 0.00 -2.42 0.00", "Zn 2.29 0.81 0.00", "S 0.00 0.00 3.83", "S 0.00 0.00 -3.83", "S 3.32 0.00 1.92", "S 2.21 3.14 0.00", "S 1.11 -3.13 1.92", "S 1.11 -3.13 -1.92", "S -2.22 -3.13 0.00", "S 3.32 0.00 -1.92", "S -1.11 3.14 1.92", "S -1.11 3.14 -1.92", "S -3.33 0.00 1.92", "S -3.33 0.00 -1.92"]}}, "notes_on_the_results": {"doubts": ["With the guest replaced by S again, the dislocation relaxed up to 0.11 eV below the clean cell in r²SCAN. In every method such a fall is taken off the binding of each state whose core has changed in that way, which the main one's hasn't. A state that is only about halfway there is unsure by the whole fall, and a level includes any difference between its two charges' falls."]}, "run_times": ["r²SCAN relaxation of the host alone in the dipole's cell, with a search for lower electronic states, in our DFT code (576 atoms): 43 s on one H100.", "a search of a defect's sites and shapes, with the learned potential PET-MAD, 2 runs (576 atoms): 213 to 244 s each on 16 vCPUs (AMD EPYC 9755).", "r²SCAN relaxation of the defect in the dipole's cell, with a search for lower electronic states, in our DFT code, 20 runs (576 atoms): 42 to 314 s each on one H100.", "relaxations with a learned potential, and not DFT, 8 runs (576 atoms): 4 to 17 s each on one shared H100.", "r²SCAN relaxation of the host after the guest has left, in the dipole's cell, with a search for lower electronic states, in our DFT code, 8 runs (576 atoms): 40 to 68 s each on one H100.", "HSE06 single point of the defect in the dipole's cell, with a search for lower electronic states, in our DFT code, 4 runs (576 atoms): 102 to 107 s each on one H100.", "HSE06 single point of the host alone in the dipole's cell, with a search for lower electronic states, in our DFT code (576 atoms): 93 s on one H100.", "r²SCAN relaxation of carriers that the clean core traps, in the dipole's cell, with a search for lower electronic states, in our DFT code, 7 runs (576 atoms): 48 to 412 s each on one H100.", "HSE06 single point of carriers that the clean core traps, in the dipole's cell, with a search for lower electronic states, in our DFT code, 3 runs (576 atoms): 89 to 92 s each on one H100.", "dielectric-dependent r²SCAN hybrid single point of the defect in the dipole's cell, with a search for lower electronic states, in our DFT code (576 atoms): 140 s on one H100.", "dielectric-dependent r²SCAN hybrid single point of the host alone in the dipole's cell, with a search for lower electronic states, in our DFT code (576 atoms): 127 s on one H100.", "r²SCAN relaxation of the host alone in the perfect supercell, with a search for lower electronic states, in our DFT code (576 atoms): 36 s on one H100.", "r²SCAN relaxation of the defect in the perfect supercell, with a search for lower electronic states, in our DFT code, 3 runs (576 atoms): 44 to 54 s each on one H100.", "HSE06 single point of the defect in the perfect supercell, with a search for lower electronic states, in our DFT code (576 atoms): 105 s on one H100.", "HSE06 single point of the host alone in the perfect supercell, with a search for lower electronic states, in our DFT code (576 atoms): 92 s on one H100.", "dielectric-dependent r²SCAN hybrid single point of the defect in the perfect supercell, with a search for lower electronic states, in our DFT code (576 atoms): 142 s on one H100.", "dielectric-dependent r²SCAN hybrid single point of the host alone in the perfect supercell, with a search for lower electronic states, in our DFT code (576 atoms): 130 s on one H100."]}